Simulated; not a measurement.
{"formula": "C7H14CdN2O11P2", "space_group": "P-1", "property": "orbital make-up of the electronic states", "method": {"name": "r²SCAN+rVV10, with Löwdin's projections of the states", "program": "our DFT code", "known_error": "In our tests on 61 crystals, our DFT code and VASP agreed within 0.05 eV on a centre and 1 point on a share nine times in ten, but another choice of orbitals often changes a share by 10 to 60% of itself, and typically moves a centre by 0.1 eV, or by 0.3 for an early metal's d and 0.7 for a metal's p."}, "notes": ["Our DFT code projects the states on free atoms' orbitals, made orthogonal by Löwdin's method, and our own script averages over energy, so counts and shares are approximate.", "A shell's centre is the mean energy of the middle 80% of its filled states, over all its element's atoms, and its marks are the means around their 10% and 90% points. Its count includes its share of the bonds, so a formally empty shell has one too.", "What a shell has below the lowest energy that is counted, as in the 2s bands of N, O and F, is left out, so its count can be short.", "In our tests against measurement (in arXiv:1505.05245 and arXiv:2007.11150), r²SCAN put the d states of Zn and Cd 1.6 to 3.2 eV too high.", "Energies are from the valence-band top, and states are counted down to −12 eV, or −17 for Cd 4d. A shell may have gaps between its marks, so its centre is a mean and needn't be a level. Weight in a distant band can pull a mark far out, and the centre too.", "The shares of the highest filled and the lowest empty state are means over any states that are degenerate with them. Those within 0.3 eV can differ, since a flatter band nearby can outweigh that state.", "The rest of the states lies in shells that aren't named, such as most elements' outer s, or in no orbital, as between the atoms. Most metals' empty p shells aren't projected on, so their neighbours' counts and shares take in part of that weight.", "The remaining notes are on the crystal's structure and ground state.", "The gap in r²SCAN+rVV10 is typically 20 to 30% too narrow, by our tests."], "values": {"filled_shells": {"N 2p": {"electrons_per_atom": 3.4, "centre_eV": -5.88, "lower_mark_eV": -9.9, "upper_mark_eV": -0.9}, "H 1s": {"electrons_per_atom": 0.5, "centre_eV": -7.07, "lower_mark_eV": -9.8, "upper_mark_eV": -4.2}, "Cd 4d": {"electrons_per_atom": 10.0, "centre_eV": -6.39, "lower_mark_eV": -7.3, "upper_mark_eV": -4.4}, "C 2p": {"electrons_per_atom": 2.5, "centre_eV": -5.42, "lower_mark_eV": -9.3, "upper_mark_eV": -1.7}, "P 3p": {"electrons_per_atom": 1.3, "centre_eV": -5.92, "lower_mark_eV": -8.9, "upper_mark_eV": -3.0}, "O 2p": {"electrons_per_atom": 5.0, "centre_eV": -3.76, "lower_mark_eV": -7.9, "upper_mark_eV": -1.3}}, "shares_within_0.3_eV_of_the_valence_band_top_percent": {"C 2p": 41, "N 2p": 37, "O 2p": 15, "P 3p": 2, "the rest": 4}, "shares_within_0.3_eV_of_the_conduction_band_bottom_percent": {"C 2p": 76, "N 2p": 11, "O 2p": 9, "the rest": 4}, "shares_of_the_highest_filled_state_percent": {"C 2p": 42, "N 2p": 39, "O 2p": 14, "P 3p": 2, "the rest": 3}, "shares_of_the_lowest_empty_state_percent": {"C 2p": 76, "N 2p": 11, "O 2p": 8, "the rest": 4}}, "structure": {"cell": {"a": 8.048, "b": 9.174, "c": 10.582, "alpha": 69.48, "beta": 70.54, "gamma": 70}, "sites": [["N", "2i", 0.0016, 0.3524, 0.3098], ["N", "2i", 0.2395, 0.6635, 0.4913], ["H", "2i", 0.0824, 0.8572, 0.6515], ["H", "2i", 0.0791, 0.4297, 0.2409], ["H", "2i", 0.1794, 0.487, 0.9393], ["H", "2i", 0.2242, 0.785, 0.4813], ["H", "2i", 0.2705, 0.1632, 0.9201], ["H", "2i", 0.26, 1.0039, 0.7069], ["H", "2i", 0.295, 0.2338, 0.4953], ["H", "2i", 0.3323, 0.947, 0.5714], ["H", "2i", 0.3789, 0.6238, 0.9807], ["H", "2i", 0.4452, 0.6843, 0.3129], ["H", "2i", 0.4564, 0.0482, 0.8722], ["H", "2i", 0.4818, 0.1356, 0.2908], ["H", "2i", 0.4981, 0.4003, 0.3058], ["H", "2i", 0.5229, 0.7215, 0.9293], ["Cd", "2i", 0.1804, 0.8752, 0.0834], ["C", "2i", 0.0197, 0.2061, 0.2769], ["C", "2i", 0.0271, 0.3173, 0.7037], ["C", "2i", 0.127, 0.5797, 0.5952], ["C", "2i", 0.148, 0.4182, 0.5962], ["C", "2i", 0.2818, 0.3561, 0.4931], ["C", "2i", 0.3687, 0.6017, 0.3903], ["C", "2i", 0.3948, 0.4474, 0.388], ["P", "2i", 0.0146, 0.7368, 0.8996], ["P", "2i", 0.2427, 0.0657, 0.2947], ["O", "2i", 0.0407, 0.8798, 0.9234], ["O", "2i", 0.0481, 0.1778, 0.6968], ["O", "2i", 0.0951, 0.6245, 0.202], ["O", "2i", 0.1473, 0.3244, 0.0018], ["O", "2i", 0.1984, 0.6012, 0.8971], ["O", "2i", 0.2336, 0.9727, 0.445], ["O", "2i", 0.306, 0.9612, 0.1957], ["O", "2i", 0.3249, 0.0637, 0.8903], ["O", "2i", 0.3535, 0.923, 0.6638], ["O", "2i", 0.3686, 0.1837, 0.2474], ["O", "2i", 0.4354, 0.6787, 0.0123]], "relaxed_in": "r²SCAN+rVV10", "starting_structure": "a measured one from the Crystallography Open Database"}, "ground_state": {"method": "r²SCAN+rVV10", "program": "our DFT code", "energy_above_hull_meV_per_atom": 146, "magnetic_order": "none"}, "run_times": {"this_property": ["Our DFT code, r²SCAN+rVV10 single point with density of states (74 atoms, 36 k-points, 336-point k-mesh for the density of states): 4.2 min on 16 vCPUs (AMD EPYC)."]}}